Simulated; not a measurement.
{"formula": "Ba2SrYS4", "space_group": "P2/m", "property": "optical response and colour of a metal", "method": {"name": "r²SCAN+rVV10", "program": "dft", "known_error": "In our tests on 21 metals, its reflectance near 633 nm missed the measured one by 4 percentage points in the median, but by 19 to 28 in copper, TiN and AuAl₂, and in an earlier test by 38 in VN."}, "notes": ["The spectrum is that of independent particles, without local fields or spin–orbit coupling. The free electrons' damping isn't calculated, but taken as 0.1 eV. The transitions between bands are smeared by 0.1 eV, and their lifetimes, which would smooth peaks and dips, are left out.", "A reflectance is a flat surface's at normal incidence, and the colour is that of its mirror reflection in daylight. They and ε are means over polarisations. The film is free-standing and has that mean ε, and the sunlight is AM1.5G. The sphere is far smaller than the wavelength, and a value for a range is a mean over photon energy. The dip is the lowest clear local minimum from 390 to 750 nm, and its place is only rough.", "The lowest plasmon is taken as the first energy at which ε₁ rises through zero with an ε₂ under 2, or under 5 if that zero is sharp. The strongest peak of energy loss can lie far higher."], "values": {"unscreened_plasma_energy_of_free_electrons_eV": 3.31, "least_unscreened_plasma_energy_over_polarisations_eV": 3.13, "polarisation_of_plasmon_and_onset": "none, as they are those of the mean ε", "lowest_plasmon_eV": 1.51, "interband_onset_eV": 0.73, "width_of_clear_window_above_plasmon_eV": 2.01, "reflectance_percent": {"450 nm": 12, "550 nm": 7, "633 nm": 4, "650 nm": 3}, "permittivity_at_633_nm": {"ε1": 2.2, "ε2": 0.32}, "dip_in_reflectance": {"wavelength_nm": 720, "reflectance_percent": 1}, "interband_ε2": {"0.5 eV": 0.08, "0.75 eV": 1.2, "1 eV": 0.76, "1.25 eV": 0.36, "1.5 eV": 0.23, "2 eV": 0.17, "3 eV": 0.08, "5 eV": 3.8}, "colour_CIELAB": {"L*": 32, "a*": -4, "b*": -15, "C*": 15}, "sunlight_absorbed_by_an_opaque_piece_percent": 67, "daylight_through_a_10_nm_film_percent": 96, "width_of_hyperbolic_range_eV": 0.0, "absorption_of_a_small_sphere_in_water_um2_per_um3": {"400 to 700 nm": 1.2, "700 to 1350 nm": 28}, "mean_interband_ε2_from_800_to_2500_nm": 0.59}, "structure": {"cell": {"a": 7.348, "b": 4.215, "c": 7.504, "beta": 108.81}, "sites": [["Ba", "1a", 0, 0, 0], ["Ba", "1e", 0.5, 0.5, 0], ["Sr", "1f", 0, 0.5, 0.5], ["Y", "1g", 0.5, 0, 0.5], ["S", "2m", 0.256, 0, 0.7224], ["S", "2n", 0.2736, 0.5, 0.2837]], "relaxed_in": "r²SCAN+rVV10", "starting_structure": "a calculated one from the Alexandria database"}, "ground_state": {"method": "r²SCAN+rVV10", "program": "dft", "energy_above_hull_meV_per_atom": 29, "magnetic_order": "none"}, "notes_on_the_results": {"notes": ["The free electrons' plasma energy is 3.31 eV (3.4 along b, 3.3 at 53° from a and 3.1 at 34° from c). With the transitions between bands, the lowest plasmon lies at 1.51 eV, where the mean ε₁ rises through zero and ε₂, with the free electrons' part, is 0.54.", "Up to 8 eV, the mean ε₂ of the transitions between bands has local peaks of 1.7 at 0.8 eV and 6.7 at 6.6 eV. It first reaches 1 at 0.73 eV. It stays under 1 from the plasmon up to 3.52 eV, which is a clear window of 2.01 eV.", "Between 0.5 and 5 eV, a small sphere of it in water absorbs with its most prominent peak at 1.17 eV, where its cross-section for each volume is 115 μm² per μm³ and ε is −3.3 + 0.84i for the polarisation that absorbs most. The sphere's plasmon needs ε₁ near −3.5 and a small ε₂."]}, "run_times": {"this_property": ["r²SCAN+rVV10 single point with independent-particle optics (8 atoms, 250 k-points, 115 bands, k·p interpolation between the k-points): 39 s on 16 vCPUs (AMD EPYC)."]}}